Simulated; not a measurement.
{"subject": "Segregation of N as an interstitial to the Σ9 (221)[1-10] symmetric tilt boundary of RuAl (CsCl type)", "series": ["Guests as interstitials at the Σ9 (221)[1-10] symmetric tilt boundary of RuAl (CsCl type), in which the guest changes", "N as an interstitial at the grain boundaries of RuAl (CsCl type), in which the boundary changes"], "method": "Plane-wave PAW r²SCAN, at a cutoff of 510 eV, with no spin–orbit coupling, zero-point energy or entropy. The periodic cell has 144 sites and one guest for every 0.80 nm² of the boundary, 8.9 Å from its images. Its size is fixed, and its second boundary, whose atoms are held, is 12.2 Å away. The learned potential PET-MAD proposed forms at the boundary from 65 starts. r²SCAN relaxed 6 of those forms, mostly the likeliest to be lowest. The perfect crystal, in a cell of 128 sites, was searched likewise. Throughout, the perfect crystal included, the guest is an added atom. It may prefer another sort of site, which isn't compared here. A guest beside a vacancy wasn't tried, and a large one may lie lower there. Relaxations ran to 0.015 eV/Å, looser than the program's default, on 5 k-points with a Gaussian smearing of 0.25 eV. Each energy is a single point on 30 k-points, at a smearing of 0.15 eV, with a search for lower electronic states, extrapolated to no smearing. In those the program solves a few k-points and interpolates to the rest, which isn't its default, and the search's trials take a coarser mesh. The other cells' meshes are about as dense. The other methods are such single points on r²SCAN's lowest structures, scaled to their own volume of RuAl: PBEsol (480 eV, lengths × 0.9975) and RPBE (480 eV, lengths × 1.0131). Neighbours are an element's atoms up to 1.25 times as far as its nearest. A segregation energy is a form's energy less that of the guest's lowest form in the perfect crystal, so a negative one means that the boundary binds it. Whether the guest would dissolve or precipitate isn't tested.", "known_errors": "In our tests on 6 cases in conducting compounds, twice the area moved the lowest segregation energy by 0.03 eV on average (3% of the mean size, and at most 0.05 eV), and the change in the work of separation by 0.02 eV on average (2% of the mean size, and at most 0.03 eV). Harder searches on other potentials found a form over 0.05 eV lower, in the bulk or at the boundary, in 1 of 20 random cases, and on the faces in 1 of 20. The wider cells were of NiAl, RuAl and TiN, the searches were in those, ZrN and TaN, and neither had a silicide or an antisite. An added guest in a conducting compound has many forms. ", "lab_check": "Too few measurements could be compared to pass or fail our segregation energies in conducting compounds. Against the only one, a loosely measured free energy in NiAl, r²SCAN bound the guest too strongly, by 438% of the measured size.", "clean_boundary": {"method": "r²SCAN", "crystal": "CsCl type", "sigma": 9, "disorientation_deg": 38.94, "energy_J_m2": 1.582, "excess_volume_A": 0.28, "work_of_separation_J_m2": 3.98, "roomiest_hole_radius_A": 2.03, "roomiest_hole_radius_in_the_bulk_A": 1.67, "repeat_in_coincidence_cells": 1, "found_by": "A search of 1,009 trials on interatomic potentials, ranked by the learned PET-MAD, varied the grains' slide, the boundary's number of atoms and its repeat, at the crystal's composition. r²SCAN relaxed the lowest candidates, and this is the lowest of those that ended soundly, or the simplest that ties with it. Another form lies within 3% of its energy."}, "in_the_perfect_crystal": [{"form": "interstitial", "r²SCAN": {"nearest_site_of_the_clean_cell_A": 1.49, "guest_to_neighbours_A": {"Al": [1.83, 1.83], "Ru": [2.1, 2.1, 2.1, 2.1]}, "guest_Voronoi_volume_A3": 8.0, "largest_move_of_the_host_A": 0.33, "guest_Bader_charge_e": -1.75}}], "at_the_boundary": [{"form": "interstitial, 1.2 Å from the plane", "such_places_per_nm2": 7.49, "r²SCAN": {"nearest_site_of_the_clean_cell_A": 1.65, "guest_to_neighbours_A": {"Al": [1.92, 1.97], "Ru": [2.0, 2.03, 2.03]}, "guest_Voronoi_volume_A3": 10.0, "largest_move_of_the_host_A": 0.39, "guest_Bader_charge_e": -1.61, "segregation_energy_eV": -0.64}}, {"form": "interstitial, 1.3 Å from the plane", "such_places_per_nm2": 14.98, "r²SCAN": {"nearest_site_of_the_clean_cell_A": 1.58, "guest_to_neighbours_A": {"Al": [1.97, 2.06], "Ru": [2.01, 2.09, 2.12, 2.18]}, "guest_Voronoi_volume_A3": 9.4, "largest_move_of_the_host_A": 0.42, "guest_Bader_charge_e": -1.56, "segregation_energy_eV": -0.42}}, {"form": "interstitial, on the plane", "such_places_per_nm2": 7.49, "r²SCAN": {"nearest_site_of_the_clean_cell_A": 1.27, "guest_to_neighbours_A": {"Al": [1.79], "Ru": [1.89, 1.96, 1.96]}, "guest_Voronoi_volume_A3": 10.9, "largest_move_of_the_host_A": 0.79, "guest_Bader_charge_e": -1.31, "segregation_energy_eV": -0.2}}, {"form": "interstitial, 1.3 Å from the plane", "such_places_per_nm2": 7.49, "r²SCAN": {"nearest_site_of_the_clean_cell_A": 1.36, "guest_to_neighbours_A": {"Ru": [1.93, 2.09, 2.09, 2.18], "Al": [1.98]}, "guest_Voronoi_volume_A3": 9.7, "largest_move_of_the_host_A": 0.62, "guest_Bader_charge_e": -1.29, "segregation_energy_eV": -0.17}}, {"form": "interstitial, on the plane", "such_places_per_nm2": 7.49, "r²SCAN": {"nearest_site_of_the_clean_cell_A": 1.91, "guest_to_neighbours_A": {"Al": [1.98, 2.03, 2.04, 2.24], "Ru": [2.1, 2.14]}, "guest_Voronoi_volume_A3": 9.5, "largest_move_of_the_host_A": 0.4, "guest_Bader_charge_e": -1.94, "segregation_energy_eV": 0.24}}], "lowest_form": {"segregation_energy_eV": {"r²SCAN": -0.64, "PBEsol": -0.68, "RPBE": -0.65}, "agreement": "The methods agree on the sign. In r²SCAN, PBEsol and RPBE the boundary binds the guest. They span 0.04 eV, or 6% of the largest."}, "cohesion": {"method": "The cell is parted at the weakest cut that was found for the clean boundary (others may be as weak) by 13 Å of vacuum, with a dipole correction, and relaxed. The change in the work of separation is the guest's energy on the faces less that in its lowest form at the boundary (Rice and Wang's measure), so a positive one strengthens it and a negative one embrittles it. This is ideal brittle parting, with no plasticity, and it matters only as far as the guest gathers there. r²SCAN relaxed 3 of the potential's forms on the faces.", "lab_check": "Too few measurements could be compared to pass or fail our changes to cohesion in conducting compounds. r²SCAN had the right sign for 0 of 2 guests that mechanical tests find to strengthen NiAl's boundaries, or for 2 of 2 with the guest left where the cut finds it. No other compound was checked.", "doubts": ["Some of these results are doubtful; see the notes after them."], "with_the_guest_in_its_lowest_form_on_or_just_under_either_face": {"form": "added, 0.3 Å beyond the outermost plane of a face that ends in Al and Ru", "r²SCAN": {"guest_to_neighbours_A": {"Ru": [1.9, 1.9, 2.02], "Al": [1.99]}, "largest_move_of_the_host_A": 0.28, "guest_Bader_charge_e": -1.19, "change_in_work_function_eV": -0.01, "segregation_energy_eV": -1.2}, "change_in_work_of_separation_eV_per_guest": {"r²SCAN": -0.55, "PBEsol": -1.16, "RPBE": -1.08}, "at_this_coverage": {"r²SCAN": {"J_m2": -0.11, "percent_of_the_clean_work": -2.8}}, "agreement": "The methods agree on the sign. In r²SCAN, PBEsol and RPBE it lowers the work of separation of the boundary. They span 0.61 eV, or 53% of the largest."}, "with_the_guest_left_where_that_cut_finds_it": "the same form", "notes_on_the_results": {"doubts": ["In r²SCAN, PBEsol and RPBE, on the faces, the cell without the guest is magnetic, and the guest can change its moments.", "So its faces are metastable, and the value of a guest that disturbs them is unsure by up to about 0.4 eV."]}}, "structure": {"about": "The lowest form at the boundary, relaxed in r²SCAN, in Å, from the guest outwards. The boundary is normal to z.", "cell": [[6.328, 6.328, 0.0], [-6.328, 6.328, 0.0], [0.0, 0.0, 24.43]], "atoms": "N 0.00 0.00 0.00; Al 0.00 1.85 -0.52; Al 0.00 -1.19 1.58; Ru 0.00 -0.49 -1.93; Ru -2.02 0.11 -0.02; Ru 2.03 0.11 -0.03; Al 2.10 -1.95 -1.47; Al -2.10 -1.95 -1.47; Al 2.11 2.29 1.22; Al -2.12 2.29 1.22; Ru 2.21 0.14 2.52; Ru -2.21 0.14 2.53; Al 0.00 1.75 2.91; Al -2.12 0.99 -2.48; Al 2.12 0.99 -2.48; Ru 0.00 -3.27 -1.03; Ru 2.12 -2.54 1.21; Ru -2.12 -2.54 1.21; Ru 0.00 2.37 -2.98; Ru 2.12 3.11 -0.99; Ru -2.12 3.11 -0.99; Ru 0.00 3.79 1.21; Al 0.00 -4.03 1.18; Ru 0.00 -0.41 4.18; Al 0.00 -2.57 -3.49; Al 0.00 0.26 -4.45; Al 4.22 -1.13 1.02; Al -4.22 -1.13 1.03; Al 4.20 1.71 -0.47; Al -4.20 1.72 -0.47; Ru 4.19 -0.44 -1.76; Ru -4.20 -0.44 -1.76; Ru 2.09 -1.14 -3.92; Ru -2.09 -1.14 -3.92; Al 0.00 4.41 -1.47; Ru 0.00 -3.23 3.39; Al 2.09 -1.95 3.87; Al -2.09 -1.95 3.87; Ru 2.12 3.11 3.41; Ru -2.12 3.11 3.41; Ru -2.12 -3.96 -2.97; Ru 2.12 -3.97 -2.97; Al 4.24 1.76 2.88; Al -4.25 1.76 2.88; Al 2.10 1.02 4.91; Al -2.10 1.02 4.91; Al 2.11 3.82 -3.46; Al -2.11 3.82 -3.46; Ru -2.11 1.68 -4.92; Ru 2.11 1.68 -4.92; Al 0.00 4.39 3.85; Ru 0.00 2.39 5.39; Al 0.00 -5.34 -2.51; Ru 4.21 -0.43 4.14; Ru -4.21 -0.43 4.14; Al 4.21 0.23 -4.37; Al -4.21 0.23 -4.37; Ru 0.00 -6.18 -0.08; Ru 0.00 -1.84 -5.96; Al 0.00 3.12 -5.48; Al 0.00 -2.50 5.85; Ru 0.00 5.19 -3.91; Ru 0.00 -6.20 2.44; Al 2.11 -3.21 -5.48; Al -2.11 -3.21 -5.48; Ru 2.11 -1.13 6.30; Ru -2.11 -1.13 6.30; Al -2.11 -0.45 -6.39; Al 2.11 -0.46 -6.39; Al 0.00 0.24 6.77; Ru 0.00 -4.67 -4.94; Ru 0.00 0.99 -6.89; Ru 2.10 -3.96 5.37; Ru -2.10 -3.96 5.37; Al 0.00 -5.34 4.87; Al 2.12 3.82 5.86; Al -2.12 3.82 5.86; Ru 4.22 -1.84 -5.94; Ru -4.22 -1.84 -5.94; Ru 2.11 1.69 7.32; Ru -2.11 1.69 7.32; Al 4.22 0.23 6.76; Al -4.22 0.23 6.76; Al -2.11 2.36 -7.34; Al 2.11 2.36 -7.34; Ru 4.22 0.98 -6.86; Ru -4.22 0.98 -6.86; Ru 0.00 5.20 6.30; Al 0.00 -3.97 -7.35; Al 0.00 -1.03 -8.38; Al 0.00 3.13 7.87; Ru 0.00 -1.83 8.33; Ru 0.00 -4.65 7.30; Al 0.00 5.86 -6.39; Ru 2.12 -2.53 -8.09; Ru -2.11 -2.53 -8.09; Al 2.11 -3.19 7.86; Al -2.11 -3.20 7.86; Ru 0.00 3.79 -8.09; Al 2.11 -0.45 8.77; Al -2.11 -0.45 8.77; Ru 2.11 0.25 -8.84; Ru -2.11 0.25 -8.84; Ru 0.00 0.99 9.25; Al -4.22 -1.03 -8.38; Al 4.22 -1.03 -8.38; Al 0.00 1.62 -9.35; Ru 4.22 -1.83 8.33; Ru -4.22 -1.83 8.33; Ru 4.22 0.99 9.25; Ru -4.22 0.99 9.25; Al 2.11 2.37 9.74; Ru 0.00 -3.10 -9.76; Al -2.11 2.37 9.74; Al 4.22 1.62 -9.35; Al -4.22 1.62 -9.35; Ru 2.11 3.23 -9.76; Ru -2.11 3.23 -9.76; Al 0.00 -3.96 9.73; Al 0.00 5.88 8.77; Ru 0.00 -6.07 -8.84; Al 0.00 -1.02 10.76; Ru 2.11 -2.53 10.47; Ru -2.11 -2.53 10.47; Ru 0.00 -0.44 -11.02; Ru 0.00 3.80 10.48; Al 2.11 1.07 -11.02; Al -2.11 1.07 -11.02; Al 2.11 -1.83 -11.02; Al -2.11 -1.83 -11.02; Ru 2.11 0.26 11.22; Ru -2.11 0.26 11.22; Al 4.22 -1.02 10.76; Al -4.22 -1.02 10.76; Ru 4.22 -0.44 -11.02; Ru -4.22 -0.44 -11.02; Al 0.00 1.62 11.74; Al 0.00 4.50 -11.02; Al 0.00 -5.25 -11.02; Ru 0.00 -3.10 12.14; Al 4.22 1.62 11.74; Al -4.22 1.62 11.74; Ru 2.11 3.23 12.14; Ru -2.11 3.23 12.14; Ru 0.00 -6.07 11.22"}, "run_times": ["relaxations with the learned potential PET-MAD, which propose the guest's sites, 3 runs (128 to 144 atoms): 101 to 282 s each on 16 vCPUs (AMD EPYC).", "r²SCAN relaxation, 12 runs (128 to 145 atoms): 128 to 1,174 s each on 8 vCPUs (AMD EPYC, Intel Xeon).", "r²SCAN single point, with a search for lower electronic states, in the DFT code, 5 runs (128 to 145 atoms): 37 to 153 s each on one H200.", "PBEsol stresses of the perfect crystal, for its lattice, in the DFT code (2 atoms): 5 s on 16 vCPUs (AMD EPYC).", "PBEsol single point, with a search for lower electronic states, in the DFT code (129 atoms): 23 s on one H100.", "PBEsol single point, with a search for lower electronic states, in the DFT code, 5 runs (128 to 145 atoms): 22 to 64 s each on one H200.", "RPBE stresses of the perfect crystal, for its lattice, in the DFT code (2 atoms): 5 s on 16 vCPUs (AMD EPYC).", "RPBE single point, with a search for lower electronic states, in the DFT code, 5 runs (129 to 145 atoms): 22 to 67 s each on one H200.", "RPBE single point, with a search for lower electronic states, in the DFT code (128 atoms): 24 s on one H100.", "r²SCAN single point, with a search for lower electronic states, in the DFT code, 6 runs (144 to 145 atoms): 712 to 962 s each on 16 vCPUs (AMD EPYC, Intel Xeon).", "r²SCAN relaxation, 5 runs (144 to 145 atoms): 20 to 50 s each on one H200."]}